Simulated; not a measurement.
{"formula": "LaNi2Al", "space_group": "R-3m", "property": "Bader charges", "method": {"name": "r²SCAN, with Bader's analysis of the density", "program": "our DFT code", "known_error": "In our tests on over 100 crystals, our DFT code's and VASP's mean charges of an element differed by 0.01 e in the median, and by about 0.3 e at most, in perchlorates, where our DFT code's match a calculation with all the electrons."}, "notes": ["A Bader charge is not an oxidation state: in a salt it's usually smaller, and in an alloy it also counts how the atoms share the space.", "Our own script averages the atoms' charges, and gives any maximum of the density on a bond between two like atoms of a non-metal or metalloid to those atoms.", "Electrons between the atoms, as in an electride, count as an atom's unless the density has a maximum there."], "caution": "The crystal's structure or ground state is in some doubt; see the notes after the results.", "values": {"mean_charges_e": {"La": 1.38, "Ni": -1.38, "Al": 1.38}, "mean_basin_volumes_Å3": {"La": 23.0, "Ni": 20.1, "Al": 10.5}}, "structure": {"cell": {"a": 4.188, "c": 14.568}, "sites": [["La", "3a", 0, 0, 0], ["Ni", "6c", 0, 0, 0.1948], ["Al", "3b", 0, 0, 0.5]], "relaxed_in": "r²SCAN", "starting_structure": "a calculated one from the Alexandria database"}, "ground_state": {"method": "r²SCAN", "program": "our DFT code", "energy_above_hull_meV_per_atom": 0, "magnetic_order": "none"}, "notes_on_the_results": {"notes": ["The remaining notes are on the crystal's structure and ground state.", "Learned potentials relaxed some other structures of this formula and put them higher, and DFT didn't calculate them, so one may still be lower."]}, "run_times": {"this_property": ["Our DFT code, r²SCAN single point with Bader charges (4 atoms, 3,125 k-points): 26 s on 4 vCPUs (AMD EPYC)."]}}